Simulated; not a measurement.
{"formula": "Ba2Ni(OH)6", "space_group": "P2_1/c", "property": "infrared spectrum", "method": {"name": "r²SCAN+U (U = 2.4 eV on Ni), from the harmonic vibrations at Γ and the Born charges, with those charges from Berry phases, and with the electronic permittivity in HSE06", "program": "dft", "known_error": "In our tests of r²SCAN on 200 measured infrared and Raman lines of 41 crystals, half of the frequencies were within 1.6% and nine in ten within 7%, soft ones worst, but no intensity was compared with a measurement; none of those tests was on a magnet."}, "notes": ["In our tests HSE06's electronic permittivity was 5% below the measured one in MnO, and 7 to 25% below PBEsol+U's in four oxides.", "By symmetry, the optical modes are 21Ag + 21Bg, seen in Raman spectra alone; and 23Au + 22Bu, seen in infrared spectra alone.", "Only a few kinds of bond are examined in naming a mode's motion, so it may also stretch others.", "The lines are at their harmonic, transverse frequencies. Stability away from Γ wasn't calculated. Intensities are areas, averaged over directions and for a mole of the formula as it's written. A relative one has the largest as 100, and is null where symmetry forbids the line. Brackets give the direction of the field that is absorbed. Only the main shares of the kinetic energy are given.", "Harmonic stretches of bonds to H lie several per cent above the real ones.", "The remaining notes are on the crystal's structure and ground state.", "In our tests on oxides of divalent Mn or Ni, the gap in r²SCAN with a U was mostly too narrow, by up to 1.8 eV.", "r²SCAN+U can choose the wrong magnetic order, or give one to a crystal that really has none."], "caution": "Some of these results are doubtful; see the notes after them.", "values": {"infrared_active_lines": 45, "strongest_line_cm-1": 646, "its_intensity_km_per_mol": 461, "total_intensity_km_per_mol": 5843, "highest_polar_longitudinal_frequency_cm-1": 3738, "lines": [{"frequency_cm-1": 63, "symmetry": "Ag", "relative_intensity": null, "raman_active": true, "kinetic_energy": "Ba 92%"}, {"frequency_cm-1": 76, "symmetry": "Bg", "relative_intensity": null, "raman_active": true, "kinetic_energy": "Ba 93%"}, {"frequency_cm-1": 85, "symmetry": "Bu (⊥ b)", "relative_intensity": 8, "raman_active": false, "kinetic_energy": "Ba 69%, Ni 18%"}, {"frequency_cm-1": 86, "symmetry": "Au (∥ b)", "relative_intensity": 0, "raman_active": false, "kinetic_energy": "Ba 93%"}, {"frequency_cm-1": 87, "symmetry": "Ag", "relative_intensity": null, "raman_active": true, "kinetic_energy": "Ba 95%"}, {"frequency_cm-1": 89, "symmetry": "Au (∥ b)", "relative_intensity": 6, "raman_active": false, "kinetic_energy": "Ba 75%"}, {"frequency_cm-1": 94, "symmetry": "Bg", "relative_intensity": null, "raman_active": true, "kinetic_energy": "Ba 95%"}, {"frequency_cm-1": 96, "symmetry": "Ag", "relative_intensity": null, "raman_active": true, "kinetic_energy": "Ba 96%"}, {"frequency_cm-1": 118, "symmetry": "Au (∥ b)", "relative_intensity": 5, "raman_active": false, "kinetic_energy": "Ni 62%, O 31%"}, {"frequency_cm-1": 119, "symmetry": "Bg", "relative_intensity": null, "raman_active": true, "kinetic_energy": "Ba 89%"}, {"frequency_cm-1": 120, "symmetry": "Bu (⊥ b)", "relative_intensity": 47, "raman_active": false, "kinetic_energy": "Ni 41%, Ba 31%, O 26%"}, {"frequency_cm-1": 130, "symmetry": "Bu (⊥ b)", "relative_intensity": 42, "raman_active": false, "kinetic_energy": "Ba 34%, Ni 34%, O 30%"}, {"frequency_cm-1": 134, "symmetry": "Au (∥ b)", "relative_intensity": 11, "raman_active": false, "kinetic_energy": "Ba 35%, Ni 34%, O 29%"}, {"frequency_cm-1": 138, "symmetry": "Bu (⊥ b)", "relative_intensity": 31, "raman_active": false, "kinetic_energy": "O 47%, Ni 30%, Ba 20%"}, {"frequency_cm-1": 157, "symmetry": "Au (∥ b)", "relative_intensity": 30, "raman_active": false, "kinetic_energy": "Ni 47%, O 37%"}, {"frequency_cm-1": 174, "symmetry": "Ag", "relative_intensity": null, "raman_active": true, "kinetic_energy": "O 95%", "motion": "shifts OH groups"}, {"frequency_cm-1": 176, "symmetry": "Bg", "relative_intensity": null, "raman_active": true, "kinetic_energy": "O 97%", "motion": "shifts OH groups"}, {"frequency_cm-1": 181, "symmetry": "Ag", "relative_intensity": null, "raman_active": true, "kinetic_energy": "O 98%", "motion": "shifts OH groups"}, {"frequency_cm-1": 184, "symmetry": "Bu (⊥ b)", "relative_intensity": 63, "raman_active": false, "kinetic_energy": "O 50%, Ni 40%", "motion": "stretches Ni–O"}, {"frequency_cm-1": 188, "symmetry": "Au (∥ b)", "relative_intensity": 23, "raman_active": false, "kinetic_energy": "O 60%, Ni 32%", "motion": "shifts OH groups"}, {"frequency_cm-1": 194, "symmetry": "Bg", "relative_intensity": null, "raman_active": true, "kinetic_energy": "O 97%", "motion": "shifts OH groups"}, {"frequency_cm-1": 196, "symmetry": "Bg", "relative_intensity": null, "raman_active": true, "kinetic_energy": "O 95%", "motion": "shifts OH groups"}, {"frequency_cm-1": 208, "symmetry": "Ag", "relative_intensity": null, "raman_active": true, "kinetic_energy": "O 93%", "motion": "shifts OH groups"}, {"frequency_cm-1": 219, "symmetry": "Bg", "relative_intensity": null, "raman_active": true, "kinetic_energy": "O 87%", "motion": "shifts OH groups"}, {"frequency_cm-1": 221, "symmetry": "Ag", "relative_intensity": null, "raman_active": true, "kinetic_energy": "O 90%", "motion": "shifts OH groups"}, {"frequency_cm-1": 225, "symmetry": "Bu (⊥ b)", "relative_intensity": 1, "raman_active": false, "kinetic_energy": "O 96%", "motion": "shifts OH groups"}, {"frequency_cm-1": 227, "symmetry": "Au (∥ b)", "relative_intensity": 3, "raman_active": false, "kinetic_energy": "O 95%", "motion": "shifts OH groups"}, {"frequency_cm-1": 235, "symmetry": "Au (∥ b)", "relative_intensity": 0, "raman_active": false, "kinetic_energy": "O 92%", "motion": "shifts OH groups"}, {"frequency_cm-1": 245, "symmetry": "Bu (⊥ b)", "relative_intensity": 28, "raman_active": false, "kinetic_energy": "O 90%", "motion": "shifts OH groups"}, {"frequency_cm-1": 248, "symmetry": "Ag", "relative_intensity": null, "raman_active": true, "kinetic_energy": "O 94%", "motion": "shifts OH groups"}, {"frequency_cm-1": 257, "symmetry": "Ag", "relative_intensity": null, "raman_active": true, "kinetic_energy": "O 97%", "motion": "shifts OH groups"}, {"frequency_cm-1": 258, "symmetry": "Bu (⊥ b)", "relative_intensity": 37, "raman_active": false, "kinetic_energy": "O 81%", "motion": "shifts OH groups"}, {"frequency_cm-1": 263, "symmetry": "Au (∥ b)", "relative_intensity": 7, "raman_active": false, "kinetic_energy": "O 90%", "motion": "shifts OH groups"}, {"frequency_cm-1": 278, "symmetry": "Bg", "relative_intensity": null, "raman_active": true, "kinetic_energy": "O 91%", "motion": "shifts OH groups"}, {"frequency_cm-1": 281, "symmetry": "Bu (⊥ b)", "relative_intensity": 60, "raman_active": false, "kinetic_energy": "O 66%, Ni 27%", "motion": "shifts OH groups"}, {"frequency_cm-1": 286, "symmetry": "Bu (⊥ b)", "relative_intensity": 43, "raman_active": false, "kinetic_energy": "O 83%", "motion": "shifts OH groups"}, {"frequency_cm-1": 288, "symmetry": "Ag", "relative_intensity": null, "raman_active": true, "kinetic_energy": "O 90%", "motion": "shifts OH groups"}, {"frequency_cm-1": 288, "symmetry": "Au (∥ b)", "relative_intensity": 38, "raman_active": false, "kinetic_energy": "O 82%", "motion": "shifts OH groups"}, {"frequency_cm-1": 294, "symmetry": "Au (∥ b)", "relative_intensity": 29, "raman_active": false, "kinetic_energy": "O 74%, Ni 20%", "motion": "shifts OH groups"}, {"frequency_cm-1": 298, "symmetry": "Bg", "relative_intensity": null, "raman_active": true, "kinetic_energy": "O 92%", "motion": "shifts OH groups"}, {"frequency_cm-1": 304, "symmetry": "Ag", "relative_intensity": null, "raman_active": true, "kinetic_energy": "O 92%", "motion": "shifts OH groups"}, {"frequency_cm-1": 307, "symmetry": "Au (∥ b)", "relative_intensity": 0, "raman_active": false, "kinetic_energy": "O 90%", "motion": "shifts OH groups"}, {"frequency_cm-1": 323, "symmetry": "Bg", "relative_intensity": null, "raman_active": true, "kinetic_energy": "O 90%", "motion": "shifts OH groups"}, {"frequency_cm-1": 330, "symmetry": "Bg", "relative_intensity": null, "raman_active": true, "kinetic_energy": "O 92%", "motion": "shifts OH groups"}, {"frequency_cm-1": 335, "symmetry": "Bu (⊥ b)", "relative_intensity": 5, "raman_active": false, "kinetic_energy": "O 74%, Ni 19%", "motion": "shifts OH groups"}, {"frequency_cm-1": 340, "symmetry": "Bu (⊥ b)", "relative_intensity": 19, "raman_active": false, "kinetic_energy": "O 80%", "motion": "shifts OH groups"}, {"frequency_cm-1": 347, "symmetry": "Au (∥ b)", "relative_intensity": 0, "raman_active": false, "kinetic_energy": "O 66%, Ni 27%", "motion": "shifts OH groups"}, {"frequency_cm-1": 384, "symmetry": "Bu (⊥ b)", "relative_intensity": 9, "raman_active": false, "kinetic_energy": "O 76%, Ni 20%", "motion": "shifts OH groups"}, {"frequency_cm-1": 385, "symmetry": "Au (∥ b)", "relative_intensity": 29, "raman_active": false, "kinetic_energy": "O 71%, Ni 25%", "motion": "shifts OH groups"}, {"frequency_cm-1": 396, "symmetry": "Bg", "relative_intensity": null, "raman_active": true, "kinetic_energy": "O 93%", "motion": "shifts OH groups"}, {"frequency_cm-1": 403, "symmetry": "Ag", "relative_intensity": null, "raman_active": true, "kinetic_energy": "O 96%", "motion": "shifts OH groups"}, {"frequency_cm-1": 564, "symmetry": "Ag", "relative_intensity": null, "raman_active": true, "kinetic_energy": "H 96%", "motion": "turns OH groups"}, {"frequency_cm-1": 589, "symmetry": "Bg", "relative_intensity": null, "raman_active": true, "kinetic_energy": "H 95%", "motion": "turns OH groups"}, {"frequency_cm-1": 599, "symmetry": "Bu (⊥ b)", "relative_intensity": 15, "raman_active": false, "kinetic_energy": "H 97%", "motion": "turns OH groups"}, {"frequency_cm-1": 609, "symmetry": "Au (∥ b)", "relative_intensity": 18, "raman_active": false, "kinetic_energy": "H 99%", "motion": "turns OH groups"}, {"frequency_cm-1": 621, "symmetry": "Bg", "relative_intensity": null, "raman_active": true, "kinetic_energy": "H 95%", "motion": "turns OH groups"}, {"frequency_cm-1": 641, "symmetry": "Ag", "relative_intensity": null, "raman_active": true, "kinetic_energy": "H 96%", "motion": "turns OH groups"}, {"frequency_cm-1": 646, "symmetry": "Bu (⊥ b)", "relative_intensity": 100, "raman_active": false, "kinetic_energy": "H 95%", "motion": "turns OH groups"}, {"frequency_cm-1": 661, "symmetry": "Au (∥ b)", "relative_intensity": 4, "raman_active": false, "kinetic_energy": "H 93%", "motion": "turns OH groups"}, {"frequency_cm-1": 679, "symmetry": "Bg", "relative_intensity": null, "raman_active": true, "kinetic_energy": "H 92%", "motion": "turns OH groups"}, {"frequency_cm-1": 679, "symmetry": "Ag", "relative_intensity": null, "raman_active": true, "kinetic_energy": "H 93%", "motion": "turns OH groups"}, {"frequency_cm-1": 688, "symmetry": "Au (∥ b)", "relative_intensity": 73, "raman_active": false, "kinetic_energy": "H 93%", "motion": "turns OH groups"}, {"frequency_cm-1": 695, "symmetry": "Bu (⊥ b)", "relative_intensity": 47, "raman_active": false, "kinetic_energy": "H 92%", "motion": "turns OH groups"}, {"frequency_cm-1": 714, "symmetry": "Ag", "relative_intensity": null, "raman_active": true, "kinetic_energy": "H 95%", "motion": "turns OH groups"}, {"frequency_cm-1": 724, "symmetry": "Au (∥ b)", "relative_intensity": 22, "raman_active": false, "kinetic_energy": "H 95%", "motion": "turns OH groups"}, {"frequency_cm-1": 724, "symmetry": "Bg", "relative_intensity": null, "raman_active": true, "kinetic_energy": "H 95%", "motion": "turns OH groups"}, {"frequency_cm-1": 742, "symmetry": "Bu (⊥ b)", "relative_intensity": 5, "raman_active": false, "kinetic_energy": "H 94%", "motion": "turns OH groups"}, {"frequency_cm-1": 774, "symmetry": "Bu (⊥ b)", "relative_intensity": 49, "raman_active": false, "kinetic_energy": "H 95%", "motion": "turns OH groups"}, {"frequency_cm-1": 787, "symmetry": "Au (∥ b)", "relative_intensity": 0, "raman_active": false, "kinetic_energy": "H 92%", "motion": "turns OH groups"}, {"frequency_cm-1": 816, "symmetry": "Bg", "relative_intensity": null, "raman_active": true, "kinetic_energy": "H 97%", "motion": "turns OH groups"}, {"frequency_cm-1": 818, "symmetry": "Ag", "relative_intensity": null, "raman_active": true, "kinetic_energy": "H 97%", "motion": "turns OH groups"}, {"frequency_cm-1": 858, "symmetry": "Bu (⊥ b)", "relative_intensity": 60, "raman_active": false, "kinetic_energy": "H 97%", "motion": "turns OH groups"}, {"frequency_cm-1": 878, "symmetry": "Au (∥ b)", "relative_intensity": 2, "raman_active": false, "kinetic_energy": "H 96%", "motion": "turns OH groups"}, {"frequency_cm-1": 895, "symmetry": "Ag", "relative_intensity": null, "raman_active": true, "kinetic_energy": "H 98%", "motion": "turns OH groups"}, {"frequency_cm-1": 908, "symmetry": "Bg", "relative_intensity": null, "raman_active": true, "kinetic_energy": "H 96%", "motion": "turns OH groups"}, {"frequency_cm-1": 3678, "symmetry": "Ag", "relative_intensity": null, "raman_active": true, "kinetic_energy": "H 94%", "motion": "stretches O–H"}, {"frequency_cm-1": 3679, "symmetry": "Bg", "relative_intensity": null, "raman_active": true, "kinetic_energy": "H 94%", "motion": "stretches O–H"}, {"frequency_cm-1": 3682, "symmetry": "Bu (⊥ b)", "relative_intensity": 80, "raman_active": false, "kinetic_energy": "H 94%", "motion": "stretches O–H"}, {"frequency_cm-1": 3683, "symmetry": "Au (∥ b)", "relative_intensity": 48, "raman_active": false, "kinetic_energy": "H 94%", "motion": "stretches O–H"}, {"frequency_cm-1": 3708, "symmetry": "Au (∥ b)", "relative_intensity": 39, "raman_active": false, "kinetic_energy": "H 94%", "motion": "stretches O–H"}, {"frequency_cm-1": 3709, "symmetry": "Ag", "relative_intensity": null, "raman_active": true, "kinetic_energy": "H 94%", "motion": "stretches O–H"}, {"frequency_cm-1": 3709, "symmetry": "Bu (⊥ b)", "relative_intensity": 34, "raman_active": false, "kinetic_energy": "H 94%", "motion": "stretches O–H"}, {"frequency_cm-1": 3711, "symmetry": "Bg", "relative_intensity": null, "raman_active": true, "kinetic_energy": "H 94%", "motion": "stretches O–H"}, {"frequency_cm-1": 3730, "symmetry": "Ag", "relative_intensity": null, "raman_active": true, "kinetic_energy": "H 94%", "motion": "stretches O–H"}, {"frequency_cm-1": 3731, "symmetry": "Bg", "relative_intensity": null, "raman_active": true, "kinetic_energy": "H 94%", "motion": "stretches O–H"}, {"frequency_cm-1": 3732, "symmetry": "Au (∥ b)", "relative_intensity": 4, "raman_active": false, "kinetic_energy": "H 94%", "motion": "stretches O–H"}, {"frequency_cm-1": 3732, "symmetry": "Bu (⊥ b)", "relative_intensity": 93, "raman_active": false, "kinetic_energy": "H 94%", "motion": "stretches O–H"}]}, "structure": {"cell": {"a": 5.983, "b": 6.26, "c": 10.329, "beta": 125.08}, "sites": [["Ba", "4e", 0.2686, 0.0636, 0.7473], ["Ni", "2a", 0, 0, 0], ["O", "4e", 0.1636, 0.0118, 0.2414], ["O", "4e", 0.2187, 0.7267, 0.0357], ["O", "4e", 0.3415, 0.2056, 0.042], ["H", "4e", 0.2675, 0.1762, 0.4684], ["H", "4e", 0.3194, 0.5801, 0.8075], ["H", "4e", 0.3054, 0.7224, 0.9807]], "relaxed_in": "r²SCAN+U (U = 2.4 eV on Ni)", "starting_structure": "a measured one from the Crystallography Open Database"}, "ground_state": {"method": "r²SCAN+U", "program": "dft", "energy_above_hull_meV_per_atom": 0, "magnetic_order": "antiferromagnetic"}, "notes_on_the_results": {"notes": ["The second strongest line, at 3732 cm⁻¹, is 93% as strong as the strongest, so a small error could make them change places.", "The Born charges, as means over directions and each element's atoms, are 2.66 for Ba, 1.96 for Ni, −1.58 for O and 0.37 for H. A line's dipole needn't follow from the mean Born charges, since their principal values run from −1.81 to −1.26 for O."]}, "run_times": {"this_property": ["r²SCAN+U finite-difference Γ-point phonons with their ground state (30 atoms, 36 k-points, spin-polarised): 15 min on 16 vCPUs (AMD EPYC).", "r²SCAN+U single point with Berry-phase polarisation, 46 runs (30 atoms, 48 k-points, spin-polarised): 13 to 25 s each on 16 vCPUs, summing to 13 min.", "HSE06 single point (30 atoms, 8 k-points, spin-polarised): 21 s on 16 vCPUs (AMD EPYC).", "HSE06 DFPT permittivity and Born charges with their ground state (30 atoms, 8 k-points, further k-points of its own for the field's response, spin-polarised): 5.2 min on 16 vCPUs (AMD EPYC).", "Together these used 9.1 vCPU-hours."]}}